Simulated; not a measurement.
{"formula": "CaYPt2", "space_group": "Pmn2_1", "property": "optical response and colour of a metal", "method": {"name": "r²SCAN", "program": "dft", "known_error": "In our tests on 21 metals, its reflectance near 633 nm missed the measured one by 4 percentage points in the median, but by 19 to 28 in copper, TiN and AuAl₂, and in an earlier test by 38 in VN."}, "notes": ["The spectrum is that of independent particles, without local fields or spin–orbit coupling. The free electrons' damping isn't calculated, but taken as 0.1 eV. The transitions between bands are smeared by 0.1 eV, and their lifetimes, which would smooth peaks and dips, are left out.", "A reflectance is a flat surface's at normal incidence, and the colour is that of its mirror reflection in daylight. They and ε are means over polarisations. The film is free-standing and has that mean ε, and the sunlight is AM1.5G. The sphere is far smaller than the wavelength, and a value for a range is a mean over photon energy. The dip is the lowest clear local minimum from 390 to 750 nm, and its place is only rough.", "The lowest plasmon is taken as the first energy at which ε₁ rises through zero with an ε₂ under 2, or under 5 if that zero is sharp. The strongest peak of energy loss can lie far higher. Over 8 eV ε₁ often grazes zero, so the plasmon can be many eV wide, and another zero could have counted. Its energy hasn't been tested against measurement."], "caution": "The crystal's structure or ground state is in some doubt; see the notes after the results.", "values": {"unscreened_plasma_energy_of_free_electrons_eV": 3.47, "polarisation_of_plasmon_and_onset": "none, as they are those of the mean ε", "lowest_plasmon_eV": 10.05, "interband_onset_eV": null, "reflectance_percent": {"450 nm": 47, "550 nm": 48, "633 nm": 52, "650 nm": 51}, "permittivity_at_633_nm": {"ε1": 1.9, "ε2": 20}, "dip_in_reflectance": {"wavelength_nm": 520, "reflectance_percent": 45}, "interband_ε2": {"0.5 eV": 37, "0.75 eV": 25, "1 eV": 25, "1.25 eV": 21, "1.5 eV": 20, "2 eV": 19, "3 eV": 15, "5 eV": 6.7}, "colour_CIELAB": {"L*": 75, "a*": 4, "b*": 2, "C*": 4}, "sunlight_absorbed_by_an_opaque_piece_percent": 48, "daylight_through_a_10_nm_film_percent": 28, "width_of_hyperbolic_range_eV": 0.0, "absorption_of_a_small_sphere_in_water_um2_per_um3": {"400 to 700 nm": 15, "700 to 1350 nm": 6.0}, "mean_interband_ε2_from_800_to_2500_nm": 24}, "structure": {"cell": {"a": 4.367, "b": 7.297, "c": 5.66}, "sites": [["Ca", "2a", 0, 0.0668, 0], ["Y", "2a", 0, 0.5706, 0.231], ["Pt", "2a", 0, 0.2264, 0.5109], ["Pt", "2a", 0, 0.6946, 0.7153]], "relaxed_in": "r²SCAN", "starting_structure": "a guess, made by putting other elements into another crystal's structure, and relaxing or resizing it with learned potentials"}, "ground_state": {"method": "r²SCAN", "program": "dft", "energy_above_hull_meV_per_atom": 0, "magnetic_order": "none"}, "notes_on_the_results": {"notes": ["The free electrons' plasma energy is 3.47 eV (3.5 along a, 3.4 along b and 3.5 along c). The mean ε₁ first rises through zero at 0.81 eV, but with an ε₂ of 26 that is too damped to count as a plasmon. The lowest zero that is sharp, or has little loss, is the plasmon at 10.05 eV.", "Up to 8 eV, the mean ε₂ of the transitions between bands has a local peak of 38 at 0.4 eV. It is already over 1 at 0.3 eV, the lowest energy that is looked at, so no onset is given. A clear window, in which it stays under 1 just above the plasmon, is looked for only where the plasmon lies under 5 eV.", "At 633 nm, by axis, ε is −0.16 + 24i along a, 4.4 + 17i along b and 1.4 + 17i along c. Depending on the polarisation, it reflects 57% along a, 48% along b and 50% along c, a contrast of 9 points.", "The absorption of a small sphere of it in water has no strong, clear peak between 0.5 and 5 eV, but rises to 72 μm² per μm³ by 5 eV. The sphere's plasmon needs ε₁ near −3.5 and a small ε₂.", "From 1.96 eV to 3.23 eV, ε₁ is negative for one polarisation and positive for another, and that is the widest of several such stretches. But to count as hyperbolic it has to be larger in size than ε₂ in both, and no such range is 0.05 eV wide. Within that stretch it comes nearest at 2.98 eV, where ε is −2.3 + 17i along a, 0.71 + 12i along b and 2.2 + 15i along c.", "The remaining notes are on the crystal's structure and ground state.", "Learned potentials relaxed some other structures of this formula and put them higher, and DFT didn't calculate them, so one may still be lower."]}, "run_times": {"this_property": ["r²SCAN single point with independent-particle optics (8 atoms, 336 k-points, 168-point k-mesh for the optics, 150 bands, k·p interpolation between the k-points): 2.2 min on 4 vCPUs (AMD EPYC)."]}}